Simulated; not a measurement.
{"formula": "CuTe", "space_group": "Pmmn", "property": "phonon-limited electrical resistivity", "method": {"name": "Harmonic phonons and their coupling to the electrons by linear response in PBEsol, with spin–orbit coupling, and then the Boltzmann equation, whose result our own script scales to the converged plasma energy", "program": "dft", "known_error": "In our tests on 16 heavy metals it gave 0.6 to 1.3 times the measured resistivities, and typically 0.85 times."}, "notes": ["The mesh of phonons stands for a supercell 14 Å wide. The electrons' smearing of 0.4 eV, with which the phonons were calculated, can hide a weak charge-density wave. For the sums over the Fermi surface, the phonons and their coupling were interpolated onto a much denser mesh.", "The resistivity that is given without an axis is the inverse of the conductivity's mean over directions, the mean free path is a mean too, and the plasma energy a root mean square.", "In our tests on 19 superconductors, which were without spin–orbit coupling, λ in PBEsol missed the value inferred from experiment by a factor of 1.4 on average.", "It's in PBEsol since we don't run r²SCAN's linear response with spin–orbit coupling."], "caution": "Some of these results are doubtful; see the notes after them.", "structure": {"origin_choice": 2, "cell": {"a": 3.239, "b": 3.97, "c": 7.064}, "sites": [["Cu", "2a", 0.25, 0.25, 0.0349], ["Te", "2b", 0.25, 0.75, 0.2694]], "relaxed_in": "r²SCAN+rVV10", "starting_structure": "a measured one from the Crystallography Open Database"}, "values": {"resistivity_300K_microohm_cm": 32, "resistivity_by_axis_300K_microohm_cm": {"a": 22, "b": 22, "c": 270}, "resistivity_rise_300K_percent_per_K": 0.34, "resistivity_77K_microohm_cm": 7.3, "resistivity_of_8nm_wire_along_best_of_three_axes_300K_microohm_cm": 27, "current_weighted_mean_free_path_300K_nm": 5.7, "drude_lifetime_300K_fs": 5.7, "electronic_thermal_conductivity_by_wiedemann_franz_300K_W_per_m_K": 23, "plasma_energy_eV": 5.2, "plasma_energy_by_axis_eV": {"a": 7.6, "b": 4.6, "c": 1.4}, "root_mean_square_fermi_speed_1e6_m_per_s": 0.81, "states_of_both_spins_at_fermi_level_per_eV_per_atom": 0.35, "electron_phonon_coupling_lambda": 0.55, "transport_electron_phonon_coupling": 0.86, "phonon_energy_below_which_half_of_the_transport_coupling_lies_meV": 6.1, "phonon_energy_below_which_half_of_the_resistivity_at_77K_lies_meV": 5.5}, "ground_state": {"method": "r²SCAN+rVV10", "program": "dft", "energy_above_hull_meV_per_atom": 0, "magnetic_order": "none"}, "notes_on_the_results": {"notes": ["A separate calculation in r²SCAN, without spin–orbit coupling, found an imaginary harmonic phonon, of 2.3i meV. So the crystal may distort, or its softest phonons may depend much on the method or the meshes, and these values may be well off.", "The values aren't for the structure given, but for the one to which it relaxes again in PBEsol without dispersion forces or spin–orbit coupling, where its volume is 3.1% smaller.", "In μΩ cm, the resistivity is 1207 times the transport coupling, λ_tr, over the square of the plasma energy in eV, times 0.99 for how fully 300 K excites the phonons, and times 0.84 for the rest: the current favours the states that scatter least, and the bands change within kT of the Fermi level. The rise with temperature and the value at 77 K are by Ziman's formula, which at 77 K lay 10 to 80% above the full Boltzmann equation in our tests.", "The wire is a square one along a, the best of three directions at right angles, whose walls scatter every electron diffusely. Wires in other directions may differ: in our two tests on cubic metals, they gave up to 7% more in NiAl, and about twice as much in ReO₃.", "The mean free path isn't scaled to the converged plasma energy, and its convergence with the mesh for the Fermi surface wasn't checked. With an eighth of the points on the mesh for the Fermi surface, the resistivity comes out within 1%, and the wire's differs by 1%. The full mesh's density of states is within 3% of the converged one. There were 2 runs, in which the phonons' mesh, the k-points and the Fermi surface's mesh stood for supercells of the following widths. At 12, 36 and 95 Å, the softest phonons depended much on their interpolation, and λ was 0.56. The run at 14, 28 and 110 Å gave this result. Since another run had very soft or imaginary phonons, the crystal may be nearly unstable, and the result is rougher than usual. At q = (0, 0, 0.5), q = (0, 0.5, 0), q = (0.5, 0, 0), q = (0.5, 0.5, 0) and q = (0.5, 0.5, 0.5) in the reciprocal axes of the cell that is given, where a distortion would double the primitive cell, the phonons are merely interpolated, so an instability there could be missed."]}, "run_times": {"this_property": ["PBEsol single point (4 atoms, 108 k-points): 3 s on 4 vCPUs (AMD EPYC).", "PBEsol relaxation (4 atoms, 432 k-points, 7 steps): 13 s on 4 vCPUs (AMD EPYC).", "PBEsol relaxation (4 atoms, 2,352 k-points, 6 steps): 15 s on 16 vCPUs (AMD EPYC).", "PBEsol+SOC DFPT electron–phonon coupling with its ground state, Boltzmann resistivity and Eliashberg equations, 2 runs (4 atoms): 54 min (240 k-points, 30-point q-mesh, 15,360-point fine k- and q-mesh) and 89 min (486 k-points, 18-point q-mesh, 9,216-point fine k- and q-mesh) on 60 vCPUs (Intel Xeon).", "Together these used 143 vCPU-hours."]}}